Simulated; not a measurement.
{"formula": "Ba4Ir6O19", "space_group": "I23", "property": "magnetic moments under pressure", "method": {"name": "r²SCAN, from cells of slightly less and more volume with the shape and atoms relaxed, at 0 K", "program": "dft", "known_error": "In our tests of r²SCAN on three strongly magnetic metals, the net moment's fall with pressure was within 12% of the measured one in two of them, but three times too small in YFe₂, and in 29 crystals whose d ln m/d ln V was 1 or more, another meta-GGA found no magnetic order in half, and typically differed by a factor of two in the rest."}, "notes": ["The values leave out spin–orbit coupling.", "The remaining notes are on the crystal's structure and ground state.", "Without a U, r²SCAN can turn an insulating oxide or halide with moments into a metal.", "The magnetic orders were compared without spin–orbit coupling, which is strong on Ir, and can change which is lowest.", "r²SCAN can give a metal moments that are too large, or that the real one lacks, and can choose the wrong order."], "caution": "The crystal's structure or ground state is in some doubt; see the notes after the results.", "values": {"log_moment_slope_with_log_volume": 1.65, "hydrostatic_bulk_modulus_GPa": 122}, "structure": {"cell": {"a": 9.435}, "sites": [["Ba", "8c", 0.1544, 0.1544, 0.1544], ["Ir", "12e", 0.1597, 0.5, 0], ["O", "2a", 0, 0, 0], ["O", "12d", 0.3634, 0, 0], ["O", "24f", 0.0093, 0.2963, 0.6533]], "relaxed_in": "r²SCAN", "starting_structure": "a guess, made by putting other elements into another crystal's structure, and relaxing or resizing it with learned potentials"}, "ground_state": {"method": "r²SCAN", "program": "dft", "energy_above_hull_meV_per_atom": 0, "magnetic_order": "antiferromagnetic"}, "notes_on_the_results": {"notes": ["With 2% less and more volume (steps of 0.02 in ln V), and the shape and atoms relaxed, in the same magnetic order, the pressure changes by +2.51 and −2.35 GPa, which is a bulk modulus of 122 GPa.", "The integral of the spin density's size, which is 0.13 μB per atom, changes by −2.86% when squeezed and by +3.75% when stretched, so d ln m/d ln V is 1.65.", "The remaining notes are on the crystal's structure and ground state.", "Spin–orbit coupling takes the ground state's density of states at the Fermi level from 0.28 to 0.46 per eV per atom.", "By the formula's charges, its Ir has four 5d electrons, and in an octahedron spin–orbit coupling usually leaves such an ion with no moment (J = 0). So the real crystal may well have no moments on Ir, and no order of them. In our tests K₂OsBr₆ and Ba₂YIrO₆ kept their moments even with the coupling, though both are really non-magnetic (Warzanowski et al., doi:10.1103/PhysRevB.108.125120, 2023; and Hammerath et al., arXiv:1707.06027, 2017).", "Spin–orbit coupling takes the ground state's largest spin moment from 0.44 to 0.22 μB."]}, "run_times": {"this_property": ["r²SCAN relaxation in a fixed cell, 7 runs (58 atoms, 108 k-points, spin-polarised): from 19 min (8 steps) to 29 min (6 steps) on 16 vCPUs, summing to 2.8 h."]}}